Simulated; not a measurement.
{"formula": "Ag2Cr2TiS6", "space_group": "P-31m", "property": "electric field gradients and quadrupole couplings", "method": {"name": "r²SCAN", "program": "dft", "known_error": "These runs use the DFT code's usual PAW data, as the ground state did."}, "notes": ["The gradients are for atoms at rest. Vzz is the tensor's principal value of largest size. A coupling is the size of eQVzz/h, for the isotope's tabulated quadrupole moment Q (Stone, IAEA, INDC(NDS)-0833, 2021).", "The gradients are those of the magnetic state, whose order, uneven filling of the orbitals or slight distortion can give a site a gradient or an asymmetry that the structure's symmetry forbids. Where it makes a site's atoms differ, the largest is given. An NQR line leaves out the hyperfine field of that order, which would split it.", "The remaining notes are on the crystal's structure and ground state.", "r²SCAN can choose the wrong magnetic order, or give one to a crystal that really has none."], "caution": "Some of these results are doubtful; see the notes after them.", "values": {"sites": {"Ag": {"Vzz_1e21_V_per_m2": -2.84, "asymmetry": 0.0}, "Cr": {"Vzz_1e21_V_per_m2": -0.058, "asymmetry": 0.0, "isotope": "53Cr", "quadrupole_coupling_size_MHz": 0.21, "highest_NQR_line_MHz": 0.105}, "Ti": {"Vzz_1e21_V_per_m2": -0.029, "asymmetry": 0.0, "Vzz_axis": "along c", "isotope": "49Ti", "quadrupole_coupling_size_MHz": 0.175, "highest_NQR_line_MHz": 0.038}, "S": {"Vzz_1e21_V_per_m2": -2.68, "asymmetry": 0.92, "isotope": "33S", "quadrupole_coupling_size_MHz": 4.49, "highest_NQR_line_MHz": 2.54}}}, "structure": {"cell": {"a": 6.037, "c": 6.423}, "sites": [["Ag", "2c", "1/3", "2/3", 0], ["Cr", "2d", "1/3", "2/3", 0.5], ["Ti", "1b", 0, 0, 0.5], ["S", "6k", 0.3338, 0, 0.2886]], "relaxed_in": "r²SCAN", "starting_structure": "a calculated one from the Alexandria database"}, "ground_state": {"method": "r²SCAN", "program": "dft", "energy_above_hull_meV_per_atom": 24, "magnetic_order": "antiferromagnetic"}, "notes_on_the_results": {"notes": ["Where the asymmetry is near 1, Vzz's sign and axis say little.", "The remaining notes are on the crystal's structure and ground state.", "The crystal's relaxation began in space group C2/m with 11 atoms in the primitive cell, and ended within 0.03 Å of the higher symmetry of space group P-31m.", "Without a U, the gap in r²SCAN of a compound with moments on an open d shell can be several times too narrow."]}, "run_times": {"this_property": ["r²SCAN single point with electric field gradients (22 atoms, 96 k-points, spin-polarised): 50 s on 16 vCPUs (Intel Xeon)."]}}